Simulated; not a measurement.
{"formula": "Tc3Se4I", "space_group": "P2_1/c", "property": "doping limits", "method": {"name": "r²SCAN+rVV10 supercells of the charged native defects, at one k-point, corrected for their size, and set against HSE06's band edges", "program": "VASP 6.6.1, with our DFT code for the band edges and the permittivity, and pydefect 0.10.1 for the correction", "known_error": "Where two crystals' limits differed by 0.75 eV or more, the one with the lower value had reached the higher measured carrier density in 26 of 26 p-type pairs, mostly against three oxides, and 36 of 47 n-type ones, and in wide gaps the limits can be too hopeful by 0.7 eV or more."}, "notes": ["A limit is the Fermi level at which the first of these native defects costs nothing, and says nothing of whether a dopant dissolves or is shallow. The growth may be as rich in I as the element is at 0 K, and isn't limited by the hot gas.", "The remaining notes are on the crystal's structure and ground state.", "With spin–orbit coupling a gap in r²SCAN+rVV10 is usually too narrow, so it needn't be nearer the real one than the gap without."], "caution": "The crystal's structure or ground state is in some doubt; see the notes after the results.", "structure": {"cell": {"a": 6.585, "b": 12.039, "c": 11.313, "beta": 115.6}, "sites": [["Tc", "4e", 0.0355, 0.1422, 0.4492], ["Tc", "4e", 0.0412, 0.0564, 0.6606], ["Tc", "4e", 0.3027, 0.5227, 0.0614], ["Se", "4e", 0.2215, 0.7102, 0.9584], ["Se", "4e", 0.2679, 0.0662, 0.3412], ["Se", "4e", 0.2996, 0.6029, 0.2634], ["Se", "4e", 0.3679, 0.1637, 0.6675], ["I", "4e", 0.112, 0.1335, 0.9084]], "relaxed_in": "r²SCAN+rVV10", "starting_structure": "a calculated one from the Materials Project"}, "values": {"host_band_gap_eV": 1.45, "p_type_limit_above_valence_band_eV": -0.57, "n_type_limit_below_conduction_band_eV": -1.07, "growth_for_these_limits": "the best for each doping"}, "ground_state": {"method": "r²SCAN+rVV10", "program": "our DFT code", "energy_above_hull_meV_per_atom": 0, "magnetic_order": "none"}, "notes_on_the_results": {"notes": ["The limits are from vacancies of Tc, Se and I; interstitial Tc, Se and I; the antisites Tc on Se, Tc on I, Se on Tc, Se on I, I on Tc and I on Se. Of the sites of Se, only three were calculated. Net charges are in brackets, with any spin. The elements' usual charges are no guide here, so each is taken with its electrons paired at growing charges of both signs, up to one that is too great for it, and beyond 4 only as far as its ions' full charges lead. Unpaired electrons are tried where one of those states has a level for them. A listed state needn't be the defect's stable one anywhere in the gap, and at a high charge may include carriers that the host traps beside it. A defect that rebuilds its bonds in a way that wasn't calculated may cost less, which would make a limit too hopeful. The supercell has 64 atoms, and its images lie 11.3 Å apart. There, at one mean-value k-point, away from Γ, VASP relaxed 275 defect structures with PBEsol, and then, with r²SCAN+rVV10, each defect's best at each charge that it held. A relaxation stops, often at its first step in the second functional, once it is predicted to gain under 4 meV more in the first or 8 meV in the second, and that gain is counted. One that runs out of steps may have up to 50 meV left. The size correction (after Kumagai and Oba) uses a static permittivity of 8.2 to 11.9 by axis.", "Aligned by the mean electrostatic potential, HSE06's valence-band top lies 0.22 eV below r²SCAN+rVV10's, and its conduction-band bottom 0.20 eV above r²SCAN+rVV10's, whose gap is 1.03 eV with the supercell's settings. These values leave out spin–orbit coupling, which narrows the ground state's gap by 0.17 eV. The chemical potentials are bounded by the crystal's competing phases, calculated in our DFT code with r²SCAN+rVV10 at 0 K. Any lower form of its own formula is ignored.", "p-type limit: −0.57 eV, counted from the valence-band top into the gap, and so inside the band. Only with the Fermi level there would Se on I (3+) and I on Se (+) cost nothing. This is in the growth that favours p-type doping most, with chemical potentials, counted from the elements at 0 K, of 0.00 eV for Tc, −0.91 eV for Se and −1.18 eV for I, in equilibrium with elemental Tc.", "In that growth, with the Fermi level at the valence-band top, the formation energies, in the order in which the donors would pin it, are 1.72 eV for Se on I (3+), 0.57 eV for I on Se (+), 0.66 eV for the I vacancy (+), 2.23 eV for interstitial Tc (3+, spin 2), 0.80 eV for Se on I (+, spin 1), 3.22 eV for interstitial Tc (4+, spin 3/2), 1.95 eV for interstitial Se (2+), 4.03 eV for Tc on I (4+), 2.03 eV for the Se vacancy (2+), 2.21 eV for interstitial Tc (2+, spin 3/2), 2.37 eV for Tc on I (2+, spin 1), 3.61 eV for Tc on Se (3+), 3.78 eV for interstitial I (3+), 2.84 eV for Tc on Se (2+, spin 3/2), 3.19 eV for interstitial I (2+, spin 1/2), 1.74 eV for interstitial I (+), 1.76 eV for the Se vacancy (+, spin 1/2), 6.38 eV for Se on Tc (3+), 2.15 eV for interstitial Se (+, spin 1/2), 4.35 eV for the Tc vacancy (2+, spin 1/2), 8.88 eV for I on Tc (4+), 2.48 eV for Tc on I (+, spin 1/2), 7.63 eV for I on Tc (3+, spin 1/2), 2.79 eV for interstitial Tc (+, spin 1), 5.95 eV for I on Tc (2+), 6.15 eV for Se on Tc (2+, spin 1/2), 3.23 eV for Tc on Se (+, spin 1), 3.94 eV for the Tc vacancy (+), 5.21 eV for Se on Tc (+) and 6.26 eV for I on Tc (+, spin 1/2). Where a defect costs more at a greater charge, by these energies it never takes that charge with the Fermi level in the gap. Se on I (3+) has 2 Tc at 2.45 Å, where I had 2 Tc at 2.79 to 2.82 Å, and lies 0.7 Å off the site.", "n-type limit: −1.07 eV, counted from the conduction-band bottom into the gap, and so inside the band. Only with the Fermi level there would Se on I (−) and I on Se (−) cost nothing. This is in the growth that favours n-type doping most, with chemical potentials, counted from the elements at 0 K, of 0.00 eV for Tc, −1.10 eV for Se and −0.38 eV for I, in equilibrium with elemental Tc.", "In that growth, with the Fermi level at the conduction-band bottom, the formation energies, in the order in which the acceptors would pin it, are 1.07 eV for Se on I (−), 1.07 eV for I on Se (−), 3.74 eV for the Tc vacancy (3−), 1.31 eV for interstitial I (−), 3.09 eV for the Tc vacancy (2−, spin 1/2), 3.34 eV for interstitial Se (2−), 5.06 eV for Se on Tc (3−), 5.07 eV for Tc on Se (3−), 1.78 eV for the I vacancy (−, spin 1), 1.80 eV for the Se vacancy (−, spin 1/2), 4.83 eV for Se on Tc (2−, spin 1/2), 5.49 eV for I on Tc (2−), 2.87 eV for interstitial Tc (−), 3.01 eV for interstitial Se (−, spin 1/2), 3.18 eV for Tc on Se (−), 3.33 eV for the Tc vacancy (−, spin 1), 3.96 eV for Tc on I (−, spin 1/2), 4.87 eV for I on Tc (−, spin 1/2) and 5.17 eV for Se on Tc (−). Where a defect costs more at a greater charge, by these energies it never takes that charge with the Fermi level in the gap. Se on I (−) has 2 Tc at 2.59 Å, where I had 2 Tc at 2.79 to 2.82 Å, and lies 0.3 Å off the site.", "The Tc vacancy (3+), the Se vacancy (4+), the Se vacancy (3+), the I vacancy (3+), the I vacancy (2+), interstitial Tc (5+), interstitial Se (4+), interstitial Se (3+), Tc on Se (5+), Tc on Se (4+), Tc on I (6+), Tc on I (3+), Tc on I (5+), Se on I (2+), I on Se (3+) and I on Se (2+) are left out, since each doesn't hold that charge here, and takes electrons from the valence band or from distant atoms. The Tc vacancy (5−), the Tc vacancy (4−), the Se vacancy (2−), the I vacancy (3−), the I vacancy (2−), interstitial Tc (3−), interstitial Tc (2−), interstitial Se (4−), interstitial Se (3−), interstitial I (3−), interstitial I (2−), Tc on Se (2−), Tc on I (2−), Se on Tc (5−), Se on Tc (4−), Se on I (3−), Se on I (2−), I on Tc (4−), I on Tc (3−), I on Se (3−) and I on Se (2−) are left out, since each doesn't hold that charge here, and gives electrons to the conduction band or to distant atoms. Whether a defect holds a charge was tested only in PBEsol or r²SCAN, so a state that is left out might be held with the Fermi level between r²SCAN's band edge and HSE06's. Both limits lie beyond r²SCAN's own band edges, so such a state could pin the Fermi level sooner. A hole or an electron in a wide orbital that is made of a band's own states is taken to move with that band's edge from r²SCAN to HSE06. The formation energies above include that change, which is 0.22 eV for the Tc vacancy (2+, spin 1/2), 0.43 eV for the Se vacancy (2+), 0.22 eV for the Se vacancy (+, spin 1/2), 0.22 eV for interstitial Tc (4+, spin 3/2), 0.86 eV for interstitial I (3+), 0.65 eV for interstitial I (2+, spin 1/2), 0.43 eV for Tc on I (4+), 0.43 eV for Se on Tc (3+), 0.65 eV for Se on Tc (2+, spin 1/2), 0.22 eV for Se on I (+, spin 1), 0.43 eV for Se on I (3+), 0.86 eV for I on Tc (4+), 0.22 eV for I on Tc (+, spin 1/2), 0.22 eV for I on Tc (3+, spin 1/2), 0.20 eV for the Se vacancy (−, spin 1/2), 0.40 eV for interstitial Se (2−), 0.20 eV for interstitial Se (−, spin 1/2), 0.40 eV for Tc on Se (3−), 0.20 eV for Tc on I (−, spin 1/2) and 0.40 eV for I on Se (−). Far inside a band, a charge state that wasn't calculated can form first. So may one that the defect doesn't hold at the band's edge. Such a limit can therefore be too hopeful, by up to about 1 eV.", "The remaining notes are on the crystal's structure and ground state.", "The ground state's band edges weren't searched for again with spin–orbit coupling, so its gap with that may be too wide.", "At its size, the gap in r²SCAN+rVV10 is typically 20 to 40% too narrow, by our tests, and can be under half the real one."]}, "run_times": {"this_property": ["Our DFT code, r²SCAN single point (32 atoms, 12 k-points): 40 s on 4 vCPUs (Intel Xeon).", "Our DFT code, r²SCAN single point (32 atoms, 63 k-points): 25 s on 16 vCPUs (AMD EPYC).", "Our DFT code, r²SCAN single point with band energies, 3 runs (32 atoms): from 15 s (12 k-points, bands at 11 k-points) to 35 s (12 k-points, bands at 48 k-points) on 16 vCPUs, summing to 71 s.", "Our DFT code, HSE06 single point with band energies (32 atoms, 12 k-points, bands at 1 k-point): 7.4 min on 32 vCPUs (Intel Xeon).", "Our DFT code, r²SCAN DFPT Γ-point phonons, permittivity and Born charges with their ground state (32 atoms, 36 k-points, further k-points of its own for the field's response): 15 min on 16 vCPUs (Intel Xeon).", "pydefect, finite-size charge corrections, 344 runs: 1 to 3 s each on 4 vCPUs, summing to 12 min.", "Its runs, timed or not, include those on the perfect crystal, and any on an element, but not those behind its hull of competing phases."]}}